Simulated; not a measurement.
{"formula": "BaPtIn6", "space_group": "P4/mmm", "property": "electric field gradients and quadrupole couplings", "method": {"name": "r²SCAN", "program": "dft", "known_error": "These runs use's own PAW data, which differ from the ground state's."}, "notes": ["The gradients are for atoms at rest. Vzz is the tensor's principal value of largest size. A coupling is the size of eQVzz/h, for the isotope's tabulated quadrupole moment Q (Stone, IAEA, INDC(NDS)-0833, 2021). A site's number counts its element's sites in the structure's order.", "Spin–orbit coupling is left out, which can move the gradients at and beside Pt and In. In our tests it moved some heavy elements' by next to nothing, and Bi's in Bi₂Se₃ by over half.", "At Ba, In1 and In2, a coarser mesh of k-points may change the gradient by up to a quarter, or by 0.04 × 10²¹ V/m² where it is small.", "We haven't compared a gradient at Pt with measurement, so the known error doesn't cover it."], "caution": "Some of these results are doubtful; see the notes after them.", "values": {"sites": {"Ba": {"Vzz_1e21_V_per_m2": 5.11, "asymmetry": 0.0, "isotope": "137Ba", "quadrupole_coupling_size_MHz": 29.2, "highest_NQR_line_MHz": 14.6}, "Pt": {"Vzz_1e21_V_per_m2": 2.06, "asymmetry": 0.0, "Vzz_axis": "along c"}, "In1": {"Vzz_1e21_V_per_m2": -2.63, "asymmetry": 0.0, "isotope": "115In", "quadrupole_coupling_size_MHz": 49.2, "highest_NQR_line_MHz": 8.19}, "In2": {"Vzz_1e21_V_per_m2": 10.7, "asymmetry": 0.16, "isotope": "115In", "quadrupole_coupling_size_MHz": 200, "highest_NQR_line_MHz": 33.3}}}, "structure": {"cell": {"a": 4.793, "c": 9.229}, "sites": [["Ba", "1a", 0, 0, 0], ["Pt", "1b", 0, 0, 0.5], ["In", "2h", 0.5, 0.5, 0.1517], ["In", "4i", 0, 0.5, 0.338]], "relaxed_in": "r²SCAN", "starting_structure": "a calculated one from the Open Quantum Materials Database"}, "ground_state": {"method": "r²SCAN", "program": "dft", "energy_above_hull_meV_per_atom": 18, "magnetic_order": "none"}, "notes_on_the_results": {"notes": ["At Pt, a coarser mesh of k-points changes the gradient by 18%.", "By Löwdin's projections in the DFT code, Pt's d orbitals hold 9.10 electrons, and dxy + dx²−y² − (dxz + dyz)/2 − dz² is −0.06, with z along the axis of Vzz. These counts move charge from anions to cations, so they compare only between sites with like neighbours, and to about 0.03 electron. A positive imbalance makes Vzz more positive, but uneven p orbitals, which aren't counted, often outweigh it.", "The gradient at Pt is what is left of large parts that cancel."]}, "run_times": {"this_property": ["r²SCAN single point with electric field gradients (8 atoms, 1,960 k-points): 75 s on 4 vCPUs (Intel Xeon).", "r²SCAN single point with electric field gradients on a coarser k-mesh as a check (8 atoms, 968 k-points): 38 s on 4 vCPUs (Intel Xeon).", "r²SCAN single point (8 atoms, 432 k-points): 23 s on 4 vCPUs (AMD EPYC).", "Together these used 9.1 vCPU-minutes."]}}